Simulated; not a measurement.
{"formula": "K2AgAs", "space_group": "Cmcm", "property": "electronic permittivity and Born charges", "method": {"name": "HSE06 perturbation theory, with the ions held, on the structure from r²SCAN+rVV10", "program": "dft", "known_error": "In our tests of HSE06 on 19 crystals without moments, the electronic permittivity was typically 2% from the measured one, and at worst 35% too low."}, "notes": ["The indices and the reflectance, at normal incidence, hold well below the gap and above the vibrations, and the polarisability is by Clausius and Mossotti's relation. A single permittivity is a mean over directions, and the single index and the reflectance follow from the mean electronic permittivity. The principal indices are listed lowest first, and the birefringence is their spread.", "Tensors have x along a and y in the plane of a and b, and a Born tensor is that of the atom at its site's listed position, with a row for each direction of the field.", "The structure's stability wasn't tested in HSE06.", "The remaining notes are on the crystal's structure and ground state.", "The gap in r²SCAN+rVV10 is typically 20 to 30% too narrow, by our tests."], "caution": "Some of these results are doubtful; see the notes after them.", "values": {"electronic_permittivity": 6.02, "refractive_index": 2.45, "principal_refractive_indices": [2.165, 2.501, 2.666], "birefringence": 0.501, "reflectance_below_the_gap": 0.177, "electronic_polarisability_Å3_per_formula_unit": 17.3, "electronic_permittivity_tensor": [[4.69, 0, 0], [0, 6.25, 0], [0, 0, 7.11]], "born_charges_e": [{"site": "K", "mean": 1.07, "tensor": [[1.12, 0.07, 0], [0.21, 1.11, 0], [0, 0, 0.98]]}, {"site": "Ag", "mean": 0.16, "tensor": [[-0.6, 0, 0], [0, 0.54, -0.66], [0, -1.27, 0.54]]}, {"site": "As", "mean": -2.3, "tensor": [[-1.63, 0, 0], [0, -2.77, 0], [0, 0, -2.5]]}]}, "structure": {"cell": {"a": 9.894, "b": 7.873, "c": 5.949}, "sites": [["K", "8g", 0.1713, 0.3577, 0.25], ["Ag", "4a", 0, 0, 0], ["As", "4c", 0, 0.7391, 0.25]], "relaxed_in": "r²SCAN+rVV10", "starting_structure": "a measured one from the Crystallography Open Database"}, "ground_state": {"method": "r²SCAN+rVV10", "program": "dft", "energy_above_hull_meV_per_atom": 0, "magnetic_order": "none"}, "notes_on_the_results": {"notes": ["Where the gap without exact exchange is narrow or closed, as it is here, HSE06's electronic permittivity can be far off.", "The remaining notes are on the crystal's structure and ground state.", "The crystal's relaxation began in space group C222_1 with 8 atoms in the primitive cell, and ended within 0.03 Å of the higher symmetry of space group Cmcm."]}, "run_times": {"this_property": ["HSE06 single point (8 atoms, 3×3×3 k-mesh): 12 s on 16 vCPUs (AMD EPYC).", "HSE06 DFPT permittivity and Born charges with their ground state (8 atoms, 3×3×3 k-mesh, 8×8×8 k-mesh for the field's response in a reduced basis, 10×10×10 k-mesh for the sum of the electric susceptibility, 2×2×2 k-mesh for the exact exchange in that response): 13 min on 32 vCPUs (AMD EPYC).", "Together these used 7.1 vCPU-hours."]}}